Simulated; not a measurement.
{"material": "amorphous SiO₂/largely crystalline HfO₂ with an oxide layer of 75% Mg and 25% V", "family": "dipole layers between amorphous silica and largely crystalline hafnia", "design": {"dopant": "V", "codopant": "Mg", "share": 75}, "added_cations_1e14_per_cm2": {"Mg": 5.44, "V": 1.81}, "method": "Learned potentials made this structure. NEP89 quenched the two films, and PET-MAD relaxed them, and then, with every mass set to 25 u, melted the middle of the stack at 5000 K, held it at 3200 K for 4.5 ps, cooled it to 1400 K in 9 ps and then to 100 K, and relaxed it. r²SCAN at 500 eV (PAW, Γ point, dipole correction) then relaxed it for up to 12 steps, towards 0.12 eV/Å. Atoms tagged 0 stayed where the potentials put them, and those tagged 2 moved as one body. The undoped stacks' and crystalline oxides' values were calculated beforehand in the DFT code, with the same PAW files. A threshold shift is the vacuum step of a blank, which is the same stack with a layer of HfO₂, less this stack's.", "check_against_measurements": "This method missed its check: for six elements, differences between mean shifts were 0.32 V off, where 0.25 was allowed and predicting no change gives 0.44. That supports a large change's direction, and not its size. The other quantities are unchecked. No measured shift was compared for V.", "limits": "There is no silicon channel, gate metal or fixed charge, and the layer was put at the interface by hand. The potentials have no explicit long-range electrostatics. PET-MAD's energies favour large dipoles more than r²SCAN's do, so it probably exaggerates differences between layers. The slab's free faces can set its gap. The melt's height is fixed by an assumed volume for each oxide, which the added thickness mostly repeats.", "note": "This is one small glass. Its step scatters from glass to glass by 0.6 to 1.2 V, depending on the layer, so only the mean of many is a prediction. A state's shares are as the DFT code divides it among the atoms, and another division would give other shares.", "zero_of_the_shifts": "The blank only adds HfO₂ to HfO₂, which should shift nothing, yet its vacuum step lies 0.26 ± 0.05 V from that of the stack with no layer, for an unknown cause. So the zero of these shifts is unsure by about that much, and those from the blank were mostly more negative than the measured ones.", "threshold_shift_of_all_cells_V": {"mean": -0.298, "standard_error": 0.081, "cells": 127, "mean_from_the_stack_with_no_layer": -0.029}, "r2SCAN": {"vacuum_step_hafnia_less_silica_eV": -1.092, "slab_gap_eV": 1.85, "highest_filled_state_shares": {"O": 0.95, "Si": 0.0, "Hf": 0.05, "Mg": 0.0, "V": 0.0}, "lowest_empty_state_shares": {"O": 0.23, "Si": 0.0, "Hf": 0.02, "Mg": 0.01, "V": 0.74}, "threshold_shift_V": -0.598, "largest_force_left_eV_per_angstrom": 0.077, "dopants": {"Mg": {"effective_coordination_number": 4.27, "oxygen_bond_angstrom": 1.995, "share_of_its_oxygens_on_Si": 0.32, "share_of_its_oxygens_on_Hf": 0.6}, "V": {"effective_coordination_number": 3.97, "oxygen_bond_angstrom": 1.735, "share_of_its_oxygens_on_Si": 0.22, "share_of_its_oxygens_on_Hf": 0.33}}, "Si_O_Si_bridges": 44, "oxygens_on_one_Si": 8, "O_O_bonds": 0}, "structure_from_the_learned_potentials": {"cell_angstrom": [10.5, 10.5, 28.0], "elements": "O O O O O O O O O Si O O Si Si O Si Si Si O O O O O O O Si O O O O O Si O O O O O O O O O O Si Si Si O Si O O O Si O O O Si Si O O Si Si Si O Si O Si Si O O Si O Si Si O Hf O O O O O O O Hf Hf O O O Hf Hf O Hf O O O Hf Hf O Hf O O O Hf O O O O O O Hf O O O O Hf O O Hf O Hf Hf O O O O Hf O Hf O O O O O Hf O Hf Hf O Hf Hf O Hf O Hf O O Mg O O O Mg O O O O O Mg V O Mg O O Mg V Mg", "tags": "1001000100101011101011011101100011011110001100100000001011101111101100002221211212211121211222111111121212112122211111221221121112222212212221221111111111111111111", "positions_angstrom": [[2.576, 4.482, 11.679], [7.977, 2.748, 6.682], [0.426, 9.484, 7.264], [0.424, 9.351, 15.163], [2.584, 2.646, 5.554], [4.185, 0.449, 6.015], [9.515, 9.741, 5.077], [1.566, 5.755, 9.627], [2.039, 4.202, 7.581], [7.746, 1.691, 7.877], [0.107, 9.614, 12.285], [6.371, 1.012, 7.42], [2.421, 1.022, 9.319], [0.568, 9.525, 5.638], [6.512, 4.048, 14.385], [5.276, 5.012, 9.506], [1.801, 5.845, 11.212], [9.56, 9.828, 8.052], [6.484, 10.469, 10.163], [1.297, 8.131, 5.14], [8.753, 6.051, 9.89], [3.845, 0.302, 9.613], [8.597, 4.931, 5.44], [0.295, 6.054, 11.764], [7.55, 2.184, 9.401], [3.436, 3.257, 11.038], [0.085, 3.268, 6.052], [8.156, 6.035, 12.222], [5.379, 6.084, 10.744], [8.351, 9.051, 7.296], [9.152, 0.88, 7.882], [5.559, 10.349, 6.673], [7.056, 1.894, 12.057], [9.979, 4.007, 17.322], [2.138, 6.81, 7.316], [1.183, 0.314, 10.124], [9.684, 9.343, 9.604], [8.876, 5.502, 14.732], [2.486, 2.486, 10.004], [9.245, 4.48, 8.024], [2.243, 1.184, 7.707], [7.773, 6.522, 7.391], [9.34, 5.385, 11.265], [4.503, 7.286, 11.432], [9.147, 3.828, 6.516], [1.614, 5.299, 5.258], [5.403, 7.427, 14.544], [8.038, 7.598, 5.055], [1.598, 0.23, 5.305], [6.657, 4.666, 8.651], [1.607, 3.85, 6.062], [4.051, 5.562, 8.574], [10.165, 6.702, 6.42], [6.602, 9.758, 5.534], [7.459, 1.201, 10.689], [1.216, 6.734, 5.981], [8.787, 10.406, 14.062], [4.948, 7.527, 12.979], [5.119, 9.792, 9.508], [2.69, 1.112, 6.137], [8.388, 6.644, 13.635], [2.887, 7.017, 11.517], [10.313, 10.252, 10.813], [4.773, 8.555, 10.481], [10.019, 9.358, 13.829], [8.066, 5.465, 8.572], [4.796, 3.647, 10.253], [9.086, 0.836, 11.079], [8.619, 6.443, 6.019], [5.19, 9.317, 7.905], [2.451, 5.576, 8.329], [8.099, 9.102, 5.684], [5.481, 4.027, 21.128], [4.012, 7.528, 22.515], [2.716, 2.281, 22.89], [4.137, 5.697, 19.082], [5.158, 9.277, 22.941], [6.86, 5.737, 19.258], [9.395, 3.833, 11.415], [8.011, 4.029, 20.938], [4.365, 0.426, 17.114], [6.598, 5.777, 21.419], [1.347, 2.281, 21.415], [1.652, 2.374, 19.23], [9.409, 5.763, 19.088], [2.852, 3.219, 14.681], [1.349, 9.279, 21.413], [0.459, 5.774, 17.676], [10.41, 2.277, 22.942], [2.878, 0.535, 18.792], [7.519, 2.782, 16.706], [2.717, 9.282, 22.888], [2.715, 5.784, 22.889], [4.012, 0.528, 22.518], [8.378, 3.986, 18.673], [4.812, 3.989, 17.14], [3.058, 3.993, 18.826], [5.976, 1.358, 14.973], [4.132, 2.229, 18.884], [4.824, 6.145, 15.353], [5.545, 9.206, 17.687], [2.762, 7.529, 20.931], [1.607, 9.265, 19.245], [5.156, 5.777, 22.941], [2.92, 0.532, 14.138], [7.966, 5.78, 22.894], [9.319, 2.222, 19.08], [5.603, 2.095, 17.479], [0.231, 4.03, 21.129], [6.882, 9.277, 19.307], [0.232, 7.53, 21.128], [10.41, 9.279, 22.941], [9.262, 7.529, 22.521], [9.442, 9.302, 18.794], [9.426, 0.608, 16.935], [5.598, 5.88, 17.657], [1.639, 7.568, 17.304], [0.424, 9.297, 17.222], [4.01, 4.027, 22.519], [8.012, 0.529, 20.936], [6.914, 0.303, 17.235], [7.968, 2.281, 22.896], [8.013, 7.528, 20.936], [7.993, 1.01, 15.513], [1.6, 5.801, 19.326], [6.599, 2.28, 21.421], [4.121, 9.36, 19.109], [6.956, 7.634, 17.376], [9.645, 7.373, 17.134], [2.761, 0.53, 20.932], [5.484, 0.53, 21.129], [9.264, 0.528, 22.519], [0.233, 0.529, 21.125], [1.347, 5.781, 21.415], [2.95, 7.576, 18.863], [5.158, 2.278, 22.945], [6.6, 9.279, 21.418], [8.3, 0.518, 18.804], [5.486, 7.528, 21.128], [9.262, 4.028, 22.522], [7.967, 9.282, 22.894], [8.356, 7.551, 18.892], [2.759, 4.029, 20.934], [10.409, 5.78, 22.943], [4.47, 0.086, 15.148], [5.255, 8.837, 15.346], [4.438, 7.528, 17.494], [7.063, 7.202, 14.434], [5.74, 2.427, 13.307], [1.52, 0.507, 17.327], [0.885, 2.039, 13.024], [6.779, 2.278, 19.141], [9.426, 7.837, 13.754], [8.763, 2.696, 14.543], [3.525, 4.68, 15.712], [7.85, 4.03, 15.314], [3.893, 2.364, 12.334], [8.154, 6.843, 16.099], [2.138, 4.614, 17.118], [7.462, 5.121, 16.835], [9.391, 2.341, 12.571], [2.465, 2.027, 13.565], [0.289, 2.142, 17.724]]}, "structure_after_r2SCAN": {"cell_angstrom": [10.5, 10.5, 28.0], "elements": "O O O O O O O O O Si O O Si Si O Si Si Si O O O O O O O Si O O O O O Si O O O O O O O O O O Si Si Si O Si O O O Si O O O Si Si O O Si Si Si O Si O Si Si O O Si O Si Si O Hf O O O O O O O Hf Hf O O O Hf Hf O Hf O O O Hf Hf O Hf O O O Hf O O O O O O Hf O O O O Hf O O Hf O Hf Hf O O O O Hf O Hf O O O O O Hf O Hf Hf O Hf Hf O Hf O Hf O O Mg O O O Mg O O O O O Mg V O Mg O O Mg V Mg", "tags": "1001000100101011101011011101100011011110001100100000001011101111101100002221211212211121211222111111121212112122211111221221121112222212212221221111111111111111111", "positions_angstrom": [[2.556, 4.509, 11.682], [7.977, 2.748, 6.682], [0.426, 9.484, 7.264], [0.294, 9.405, 15.082], [2.584, 2.646, 5.554], [4.185, 0.449, 6.015], [9.515, 9.741, 5.077], [1.529, 5.714, 9.605], [2.039, 4.202, 7.581], [7.746, 1.691, 7.877], [0.088, 9.656, 12.247], [6.371, 1.012, 7.42], [2.417, 1.053, 9.311], [0.568, 9.525, 5.638], [6.455, 4.116, 14.251], [5.277, 5.024, 9.505], [1.76, 5.851, 11.183], [9.56, 9.828, 8.052], [6.474, 10.477, 10.149], [1.297, 8.131, 5.14], [8.763, 6.094, 9.862], [3.851, 0.356, 9.605], [8.597, 4.931, 5.44], [0.263, 6.063, 11.752], [7.526, 2.203, 9.385], [3.402, 3.286, 11.018], [0.085, 3.268, 6.052], [8.099, 6.004, 12.172], [5.366, 6.122, 10.718], [8.351, 9.051, 7.296], [9.152, 0.88, 7.882], [5.559, 10.349, 6.673], [7.06, 1.923, 12.029], [9.771, 4.095, 17.157], [2.138, 6.81, 7.316], [1.177, 0.344, 10.1], [9.69, 9.338, 9.595], [8.783, 5.573, 14.686], [2.464, 2.53, 9.969], [9.245, 4.48, 8.024], [2.243, 1.184, 7.707], [7.773, 6.522, 7.391], [9.314, 5.394, 11.235], [4.448, 7.314, 11.364], [9.147, 3.828, 6.516], [1.614, 5.299, 5.258], [5.298, 7.485, 14.451], [8.038, 7.598, 5.055], [1.598, 0.23, 5.305], [6.657, 4.666, 8.651], [1.607, 3.85, 6.062], [4.051, 5.562, 8.574], [10.165, 6.702, 6.42], [6.602, 9.758, 5.534], [7.447, 1.213, 10.666], [1.216, 6.734, 5.981], [8.675, 10.454, 13.937], [4.851, 7.597, 12.9], [5.104, 9.825, 9.492], [2.69, 1.112, 6.137], [8.297, 6.686, 13.559], [2.839, 7.036, 11.428], [10.304, 10.28, 10.78], [4.721, 8.585, 10.432], [9.914, 9.406, 13.747], [8.066, 5.465, 8.572], [4.789, 3.675, 10.277], [9.067, 0.852, 11.022], [8.619, 6.443, 6.019], [5.19, 9.317, 7.905], [2.451, 5.576, 8.329], [8.099, 9.102, 5.684], [5.26, 4.118, 20.973], [3.791, 7.618, 22.361], [2.495, 2.372, 22.736], [3.935, 5.771, 18.94], [4.937, 9.368, 22.786], [6.66, 5.825, 19.119], [9.375, 3.841, 11.338], [7.79, 4.12, 20.783], [4.179, 0.5, 16.954], [6.377, 5.868, 21.264], [1.126, 2.371, 21.261], [1.443, 2.477, 19.071], [9.216, 5.853, 18.939], [2.817, 3.116, 14.683], [1.127, 9.37, 21.258], [0.262, 5.862, 17.516], [10.188, 2.368, 22.787], [2.689, 0.626, 18.632], [7.345, 2.83, 16.557], [2.496, 9.373, 22.733], [2.494, 5.874, 22.735], [3.79, 0.618, 22.363], [8.188, 4.083, 18.547], [4.639, 4.069, 16.989], [2.844, 4.074, 18.674], [5.834, 1.411, 14.827], [3.928, 2.315, 18.712], [4.693, 6.205, 15.239], [5.35, 9.282, 17.547], [2.54, 7.62, 20.776], [1.396, 9.348, 19.082], [4.935, 5.868, 22.786], [2.771, 0.456, 13.974], [7.745, 5.871, 22.74], [9.119, 2.31, 18.928], [5.406, 2.174, 17.319], [0.01, 4.121, 20.974], [6.675, 9.359, 19.158], [0.011, 7.62, 20.973], [10.189, 9.37, 22.786], [9.041, 7.62, 22.366], [9.235, 9.396, 18.688], [9.241, 0.667, 16.81], [5.397, 5.952, 17.528], [1.45, 7.64, 17.162], [0.233, 9.379, 17.139], [3.789, 4.117, 22.364], [7.791, 0.62, 20.782], [6.729, 0.378, 17.088], [7.747, 2.372, 22.741], [7.792, 7.619, 20.782], [7.845, 1.06, 15.377], [1.392, 5.871, 19.167], [6.378, 2.37, 21.266], [3.91, 9.446, 18.956], [6.76, 7.699, 17.24], [9.452, 7.482, 17.015], [2.54, 0.62, 20.777], [5.262, 0.62, 20.974], [9.043, 0.618, 22.365], [0.012, 0.62, 20.97], [1.126, 5.871, 21.26], [2.754, 7.65, 18.711], [4.937, 2.369, 22.791], [6.378, 9.369, 21.263], [8.094, 0.613, 18.668], [5.264, 7.619, 20.973], [9.04, 4.119, 22.368], [7.746, 9.372, 22.739], [8.156, 7.644, 18.76], [2.538, 4.12, 20.78], [10.188, 5.87, 22.788], [4.35, 0.132, 14.998], [5.152, 8.898, 15.238], [4.245, 7.607, 17.356], [6.951, 7.245, 14.324], [5.683, 2.5, 13.197], [1.327, 0.6, 17.187], [0.807, 2.09, 12.954], [6.57, 2.362, 18.984], [9.315, 7.893, 13.623], [8.689, 2.737, 14.47], [3.36, 4.738, 15.568], [7.759, 4.073, 15.228], [3.827, 2.366, 12.298], [7.973, 6.88, 16.01], [1.953, 4.716, 16.949], [7.282, 5.168, 16.726], [9.315, 2.372, 12.528], [2.376, 1.998, 13.508], [0.083, 2.228, 17.563]]}, "run_times": ["melt and quench of 2 cells with the learned potential PET-MAD, 64 runs (163 atoms): 3,228 to 6,364 s each on 4 vCPUs (AMD EPYC, Intel Xeon).", "r²SCAN relaxation, 128 runs (163 atoms): 107 to 753 s each on 16 vCPUs (AMD EPYC, Intel Xeon).", "HSE06 single point, 4 runs (163 atoms): 547 to 902 s each on 16 vCPUs (AMD EPYC, Intel Xeon)."]}